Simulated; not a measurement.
{"formula": "Ta2MnRh", "space_group": "P4/mmm", "property": "magnetic ground state among collinear orders", "method": {"name": "r²SCAN", "program": "dft", "known_error": "On metals of V to Ni other than oxides and halides in our tests, it told rightly whether a magnet has a net moment or is an antiferromagnet in 82 of 96, made strong magnets' net moments 14% too large on average, and gave moments to 13 of 22 that have no magnetic order. Its competing phases and elements may have used any of our builds. Put on one zero, their energies agreed within 0.13 meV per atom in nine of ten, but about one magnetic run in fifty ended in another state."}, "notes": ["The moments are spins alone, and a site's is that within a sphere whose radius is about 0.4 of its atom's shortest bond.", "The values with spin–orbit coupling rest on a further run, with no atom moved and the spins started along c. All the others leave it out.", "The polarisation is averaged over about 0.1 eV.", "Moments that are too large can reverse the polarisation's sign, as they do in iron.", "In our tests r²SCAN made most magnetic metals' net moments too large, a few by over half. A weak moment can be several times too large, and even a large one may not be real."], "caution": "Some of these results are doubtful; see the notes after them.", "structure": {"cell": {"a": 2.878, "c": 7.613}, "sites": [["Ta", "2g", 0, 0, 0.2518], ["Mn", "1c", 0.5, 0.5, 0], ["Rh", "1d", 0.5, 0.5, 0.5]], "relaxed_in": "r²SCAN", "starting_structure": "a calculated one from the Alexandria database"}, "values": {"magnetic_order": "ferromagnetic", "kind_of_order_is_decided_in_this_method": true, "net_moment_μB_per_formula_unit": 2.59, "magnetisation_T": 0.48, "site_moments_μB": {"Ta": -0.18, "Mn": 3.28, "Rh": -0.1}, "spin_polarisation_at_fermi_level_percent": 43, "with_spin_orbit": {"sizes_of_spin_moments_μB": {"Ta": 0.18, "Mn": 3.28}, "net_spin_moment_μB_per_formula_unit": 2.59}, "without_it_on_the_same_k_points": {"sizes_of_spin_moments_μB": {"Ta": 0.18, "Mn": 3.28}, "net_spin_moment_μB_per_formula_unit": 2.59}, "list_of_orders": [{"order": "parallel spins", "energy_meV_per_magnetic_atom": 0}, {"order": "spins opposed in none of the Mn–Mn pairs at 2.88 Å and all at 7.61 Å", "energy_meV_per_magnetic_atom": 16.6}, {"order": "spins opposed in half of the Mn–Mn pairs at 2.88 Å and all at 7.61 Å", "energy_meV_per_magnetic_atom": 309}, {"order": "spins opposed in all of the Mn–Mn pairs at 2.88 Å and none at 7.61 Å", "energy_meV_per_magnetic_atom": 313}]}, "ground_state": {"method": "r²SCAN", "program": "dft", "energy_above_hull_meV_per_atom": 129}, "notes_on_the_results": {"notes": ["By their coarse meshes of k-points, the list's energies can be several meV off.", "No state is clearly lower than this one, of those found from 21 collinear starts. The list's distances and energies, per Mn, are from rougher runs with fewer k-points, on one structure close to the final one. With the two compared states relaxed and with the full k-points, the best other state lies 14.0 meV per Mn higher. The list leaves out further states, from +349 up."]}}